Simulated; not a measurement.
{"formula": "C10H22MgO2", "space_group": "C2/c", "property": "electric field gradients and quadrupole couplings", "method": {"name": "r²SCAN+rVV10", "program": "dft", "known_error": "In our tests on 74 crystals, 83 quadrupole couplings of various elements lay typically 10% from the measured ones, and within 25% four times in five, though small ones can be far off."}, "notes": ["The gradients are for atoms at rest. Vzz is the tensor's principal value of largest size. A coupling is the size of eQVzz/h, for the isotope's tabulated quadrupole moment Q (Stone, IAEA, INDC(NDS)-0833, 2021). A site's number counts its element's sites in the structure's order.", "Our tests had no ²H. Where water or a CH₃, NH₃ or NH₄ group turns, a measured coupling is an average, and can be far smaller.", "The remaining notes are on the crystal's structure and ground state.", "The gap in r²SCAN+rVV10 is typically 20 to 30% too narrow, by our tests."], "caution": "Some of these results are doubtful; see the notes after them.", "structure": {"cell": {"a": 13.954, "b": 7.131, "c": 12.205, "beta": 110.36}, "sites": [["Mg", "4e", 0, 0.2077, 0.25], ["H", "8f", 0.068, 0.2132, 0.5961], ["H", "8f", 0.0652, 0.392, 0.8344], ["H", "8f", 0.084, 0.529, 0.6254], ["H", "8f", 0.1127, 0.1512, 0.9886], ["H", "8f", 0.1329, 0.4852, 0.4633], ["H", "8f", 0.1491, 0.0272, 0.6732], ["H", "8f", 0.1567, 0.0781, 0.4704], ["H", "8f", 0.1873, 0.3164, 0.15], ["H", "8f", 0.2125, 0.279, 0.3544], ["H", "8f", 0.1986, 0.3726, 0.8939], ["H", "8f", 0.2084, 0.5478, 0.2038], ["C", "8f", 0.082, 0.0619, 0.5976], ["C", "8f", 0.0959, -0.0011, 0.4861], ["C", "8f", 0.1349, 0.4737, 0.8776], ["C", "8f", 0.1433, 0.3577, 0.304], ["C", "8f", 0.1566, 0.4259, 0.1913], ["O", "8f", 0.0038, 0.0338, 0.3877]], "relaxed_in": "r²SCAN+rVV10", "starting_structure": "a measured one from the Crystallography Open Database"}, "values": {"sites": {"Mg": {"Vzz_1e21_V_per_m2": -4.98, "asymmetry": 0.19, "Vzz_axis": "at 87° to its shortest bond (to O)", "isotope": "25Mg", "quadrupole_coupling_size_MHz": 24.0, "highest_NQR_line_MHz": 7.14}, "H1": {"Vzz_1e21_V_per_m2": 2.62, "asymmetry": 0.08, "isotope": "2H", "quadrupole_coupling_size_MHz": 0.181, "highest_NQR_line_MHz": 0.14}, "H2": {"Vzz_1e21_V_per_m2": 2.76, "asymmetry": 0.02, "isotope": "2H", "quadrupole_coupling_size_MHz": 0.191, "highest_NQR_line_MHz": 0.144}, "H3": {"Vzz_1e21_V_per_m2": 2.73, "asymmetry": 0.03, "isotope": "2H", "quadrupole_coupling_size_MHz": 0.189, "highest_NQR_line_MHz": 0.143}, "H4": {"Vzz_1e21_V_per_m2": 2.62, "asymmetry": 0.08, "isotope": "2H", "quadrupole_coupling_size_MHz": 0.181, "highest_NQR_line_MHz": 0.14}, "H5": {"Vzz_1e21_V_per_m2": 2.79, "asymmetry": 0.02, "isotope": "2H", "quadrupole_coupling_size_MHz": 0.193, "highest_NQR_line_MHz": 0.146}, "H6": {"Vzz_1e21_V_per_m2": 2.67, "asymmetry": 0.07, "isotope": "2H", "quadrupole_coupling_size_MHz": 0.185, "highest_NQR_line_MHz": 0.142}, "H7": {"Vzz_1e21_V_per_m2": 2.67, "asymmetry": 0.07, "isotope": "2H", "quadrupole_coupling_size_MHz": 0.184, "highest_NQR_line_MHz": 0.141}, "H8": {"Vzz_1e21_V_per_m2": 2.82, "asymmetry": 0.01, "isotope": "2H", "quadrupole_coupling_size_MHz": 0.195, "highest_NQR_line_MHz": 0.147}, "H9": {"Vzz_1e21_V_per_m2": 2.8, "asymmetry": 0.11, "isotope": "2H", "quadrupole_coupling_size_MHz": 0.193, "highest_NQR_line_MHz": 0.15}, "H10": {"Vzz_1e21_V_per_m2": 2.63, "asymmetry": 0.02, "isotope": "2H", "quadrupole_coupling_size_MHz": 0.182, "highest_NQR_line_MHz": 0.137}, "H11": {"Vzz_1e21_V_per_m2": 2.61, "asymmetry": 0.02, "isotope": "2H", "quadrupole_coupling_size_MHz": 0.18, "highest_NQR_line_MHz": 0.136}, "C1": {"Vzz_1e21_V_per_m2": 4.56, "asymmetry": 0.2}, "C2": {"Vzz_1e21_V_per_m2": 4.61, "asymmetry": 0.22}, "C3": {"Vzz_1e21_V_per_m2": -0.42, "asymmetry": 0.87}, "C4": {"Vzz_1e21_V_per_m2": -3.51, "asymmetry": 0.16}, "C5": {"Vzz_1e21_V_per_m2": -0.43, "asymmetry": 0.68}, "O": {"Vzz_1e21_V_per_m2": -18.7, "asymmetry": 0.74, "isotope": "17O", "quadrupole_coupling_size_MHz": 11.6, "highest_NQR_line_MHz": 3.2}}}, "ground_state": {"method": "r²SCAN+rVV10", "program": "dft", "energy_above_hull_meV_per_atom": 246, "magnetic_order": "none"}, "notes_on_the_results": {"notes": ["Where the asymmetry is near 1, Vzz's sign and axis say little.", "The remaining notes are on the crystal's structure and ground state.", "Its volume ends 6% smaller than in the measured structure from which it began. The calculation leaves out thermal and zero-point expansion."]}, "run_times": {"this_property": ["r²SCAN+rVV10 single point with electric field gradients (70 atoms, 72 k-points): 17 s on 16 vCPUs (AMD EPYC)."]}}